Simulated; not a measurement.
{"formula": "MgGeO3", "space_group": "Pbca", "property": "point defect", "of": {"defect": "Ge on Mg's site", "site": ["Mg", "8c", 0.1506, 0.1233, 0.1569]}, "method": {"name": "DD-RSH-CAM supercell at one k-point, with the atoms held where r²SCAN left them after a search in PBEsol, and corrected for its size", "program": "VASP 6.6.1, with our DFT code for the band gap and the permittivities, and pydefect 0.10.1 for the correction"}, "notes": ["Charges from +2 to 0 were calculated, in a supercell of 160 atoms whose images lie 10.4 Å apart. There, at one mean-value k-point, away from Γ, VASP relaxed twelve defect structures with PBEsol, and then, with r²SCAN, the best at each charge that the defect held. A relaxation stops, often at its first step in the second functional, once it is predicted to gain under 4 meV more in the first or 8 meV in the second, and that gain is counted. One that runs out of steps may have up to 50 meV left. The size correction (after Kumagai and Oba) uses a static permittivity of 7.6 to 8.0 by axis. Of two sites it is on the one that is lowest at a charge of +2, by 0.62 eV in PBEsol. Its other charges were started only there, and on another site its levels may differ.", "Only the nearest neighbours are listed, so longer bonds may be left out.", "In our tests on nine oxides of Zn, Cd or main-group metals, DD-RSH-CAM's gap was always wider than the measured one, by 0.7 eV on average. So this gap may be too wide, and levels may lie nearer one edge or both than is given.", "The remaining notes are on the crystal's structure and ground state.", "A real form can lie above another if it is made at high pressure or temperature. DFT can also misrank two forms, as r²SCAN puts rutile above anatase, and hcp Co above bcc.", "The gap in r²SCAN is typically 20 to 30% too narrow, by our tests."], "caution": "Some of these results are doubtful; see the notes after them.", "values": {"host_band_gap_eV": 7.15, "stable_charges": [2, 0], "further_charges_may_be_stable": true, "transition_levels": [{"charges": "+2/0", "above_valence_band_eV": 5.07, "below_conduction_band_eV": 2.07}]}, "structure": {"cell": {"a": 5.344, "b": 18.852, "c": 8.947}, "sites": [["Mg", "8c", 0.1506, 0.1233, 0.1569], ["Mg", "8c", 0.1583, 0.1222, 0.5115], ["Ge", "8c", 0.0406, 0.7293, 0.6547], ["Ge", "8c", 0.1939, 0.0278, 0.8398], ["O", "8c", 0.0195, 0.6791, 0.1596], ["O", "8c", 0.0335, 0.6871, 0.4853], ["O", "8c", 0.1283, 0.5557, 0.678], ["O", "8c", 0.1616, 0.1931, 0.7085], ["O", "8c", 0.1696, 0.5696, 0.988], ["O", "8c", 0.184, 0.5647, 0.3379]], "relaxed_in": "r²SCAN", "starting_structure": "a calculated one from the Materials Project"}, "ground_state": {"method": "r²SCAN", "program": "our DFT code", "energy_above_hull_meV_per_atom": 6, "magnetic_order": "none"}, "notes_on_the_results": {"notes": ["VASP then ran DD-RSH-CAM on three of the defect's structures and on the perfect cell, with the atoms held. Those are the states that were stable in r²SCAN or might become so, and the hybrid hasn't tested any other charge. The valence-band top is the perfect cell's highest level, moved by r²SCAN's step from its k-point to the true top, and the gap of 7.1 eV is DD-RSH-CAM's by our DFT code. DD-RSH-CAM's share of exact exchange falls from 100% at short range to 32% at long range, which is the inverse of the crystal's electronic permittivity, and is half way between at 0.3 Å.", "As the Fermi level rises through the gap, the defect's charge goes from +2 to 0. (+2/0) lies 5.07 eV above the valence-band top and 2.07 eV below the conduction-band bottom. It takes more than one electron at once (negative U), and there the charge +1 lies 0.34 eV higher. No negative state was found to be stable in the gap.", "Counting from the valence-band top, the study from r²SCAN's energies, in HSE06's gap of 5.0 eV, has (+2/0) at 3.58 eV. That puts (+2/0) 1.42 eV below HSE06's conduction-band bottom.", "At a charge of +2, it has 6 O at 1.88 to 1.98 Å, where Mg had 6 O at 2.01 to 2.15 Å. At a charge of 0, it has 5 O at 2.01 to 2.37 Å, where Mg had 6 O at 2.01 to 2.15 Å (of which 1 O is now 2.48 Å away).", "At a charge of +2, DD-RSH-CAM leaves a force of 0.8 eV/Å, net of any in the perfect cell, on an atom, so that state might gain up to some tenths of an eV by relaxing.", "No run was made at a negative charge, since the search stops where PBEsol shows no level of the defect's own for more electrons, so such a state isn't ruled out.", "The remaining notes are on the crystal's structure and ground state.", "The crystal lies 6 meV per atom above another structure of this formula, a measured one (COD 9000963) in space group C2/c."], "on_the_method": {"known_error": "This sort of defect wasn't checked systematically, but donors' levels deeper than 0.1 eV were 0.4 eV from measured ones on average, and anion vacancies' 0.2 eV."}}, "run_times": {"this_property": ["Our DFT code, r²SCAN DFPT permittivity and Born charges with their ground state (80 atoms, 12 k-points, further k-points of its own for the field's response): 1.8 min on 16 vCPUs (AMD EPYC).", "Our DFT code, RPA@r²SCAN dielectric matrix at one q-point with its ground state (80 atoms, 2 k-points, 3,760 empty bands, 100 eV screening cutoff): 11 min on 16 vCPUs (AMD EPYC).", "Our DFT code, DD-RSH-CAM single point (80 atoms, 8 k-points): 5.7 min on 32 vCPUs (AMD EPYC).", "Our DFT code, r²SCAN single point (80 atoms, 12 k-points): 13 s on 16 vCPUs (AMD EPYC).", "Our DFT code, HSE06 single point (80 atoms, 8 k-points): 3.9 min on 32 vCPUs (AMD EPYC).", "Our DFT code, r²SCAN single point with band energies (80 atoms, 24 k-points, bands at 4 k-points): 32 s on 16 vCPUs (AMD EPYC).", "Our DFT code, r²SCAN DFPT Γ-point phonons, permittivity and Born charges with their ground state (80 atoms, 12 k-points, further k-points of its own for the field's response): 18 min on 16 vCPUs (Intel Xeon).", "pydefect, finite-size charge corrections, 11 runs: 2 to 4 s each on 4 vCPUs, summing to 31 s.", "Its runs, timed or not, include those on the perfect crystal, and the semilocal search for the defect's structures."]}}